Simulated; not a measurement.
{"formula": "Y2MgTiN", "space_group": "P4/mmm", "property": "electric field gradients and quadrupole couplings", "method": {"name": "r²SCAN", "program": "dft", "known_error": "In our tests on 74 crystals, none a known magnet or with a U, 83 quadrupole couplings lay typically 10% from the measured ones, but small ones can be far off, and in four salts with nearly degenerate d orbitals Fe's Mössbauer splittings were mostly 1.6 to 3 times too large."}, "notes": ["The gradients are for atoms at rest. Vzz is the tensor's principal value of largest size. A coupling is the size of eQVzz/h, for the isotope's tabulated quadrupole moment Q (Stone, IAEA, INDC(NDS)-0833, 2021).", "The remaining notes are on the crystal's structure and ground state.", "r²SCAN can give a metal moments that are too large, or that the real one lacks, and can choose the wrong order."], "caution": "Some of these results are doubtful; see the notes after them.", "structure": {"cell": {"a": 5.016, "c": 4.07}, "sites": [["Y", "2e", 0, 0.5, 0.5], ["Mg", "1a", 0, 0, 0], ["Ti", "1c", 0.5, 0.5, 0], ["N", "1d", 0.5, 0.5, 0.5]], "relaxed_in": "r²SCAN", "starting_structure": "a calculated one from the Alexandria database"}, "values": {"sites": {"Y": {"Vzz_1e21_V_per_m2": -8.24, "asymmetry": 0.59}, "Mg": {"Vzz_1e21_V_per_m2": 0.43, "asymmetry": 0.38, "isotope": "25Mg", "quadrupole_coupling_size_MHz": 2.08, "highest_NQR_line_MHz": 0.607}, "Ti": {"Vzz_1e21_V_per_m2": -12.9, "asymmetry": 0.04, "isotope": "49Ti", "quadrupole_coupling_size_MHz": 77.0, "highest_NQR_line_MHz": 16.5}, "N": {"Vzz_1e21_V_per_m2": -3.45, "asymmetry": 0.01, "Vzz_axis": "along c (towards a neighbouring Ti)", "isotope": "14N", "quadrupole_coupling_size_MHz": 1.7, "highest_NQR_line_MHz": 1.28}}}, "ground_state": {"method": "r²SCAN", "program": "dft", "energy_above_hull_meV_per_atom": 86, "magnetic_order": "antiferromagnetic"}, "notes_on_the_results": {"notes": ["By Löwdin's projections, N's p orbital along the axis of Vzz holds 1.49 electrons, and the two across it 1.41 each on average. These counts move charge from anions to cations, so they compare only between sites with like neighbours, and to about 0.03 electron. In our tests an imbalance of under 0.2 electron followed the gradient poorly.", "At Y, Mg and Ti, a coarser mesh of k-points may change the gradient by up to a quarter, or by 0.04 × 10²¹ V/m² where it is small.", "The gradients are those of the magnetic state, whose order, uneven filling of the orbitals or slight distortion can give a site a gradient or an asymmetry that the structure's symmetry forbids. Where it makes a site's atoms differ, the largest is given. Vzz runs from −8.24 to −7.74 at Y. An NQR line leaves out the hyperfine field of that order, which would split it."]}, "run_times": {"this_property": ["r²SCAN single point with electric field gradients, 2 runs (10 atoms, spin-polarised): 28 s (900 k-points) and 2.5 min (1,872 k-points) on 16 vCPUs.", "r²SCAN single point (10 atoms, 432 k-points, spin-polarised): 53 s on 16 vCPUs (Intel Xeon).", "Together these used 61 vCPU-minutes."]}}